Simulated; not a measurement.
{"formula": "NbB", "space_group": "Cmcm", "property": "relaxed structure and ground state", "method": {"name": "vdW-DF3-opt2", "program": "VASP 6.6.1", "in_general": "The crystal is relaxed with density functional theory in VASP, a plane-wave PAW code, using vdW-DF3-opt2, a nonlocal van der Waals functional, with spin. DFT starts from a learned potential's guess (PET-MAD or PET-OMat) where that lies near the starting structure, and from the starting structure too where the guess goes far. A few collinear magnetic orders are tried wherever a moment survives, and the relaxation keeps the starting symmetry unless such an order lowers it. All this is at 0 K, for perfectly ordered crystals, without zero-point energy, spin–orbit coupling or a Hubbard U. VASP gives the energies, forces and stresses, and our own optimiser moves the atoms and the cell, with the stress corrected for the finite cutoff."}, "values": {"volume_Å3_per_atom": 11.35, "density_g_per_cm3": 7.58, "formation_energy_eV_per_atom": -0.806, "band_gap_eV": 0.0, "magnetic_order": "none"}, "structure": {"cell": {"a": 3.294, "b": 8.724, "c": 3.161}, "sites": [["Nb", "4c", 0, 0.1456, 0.25], ["B", "4c", 0, 0.4414, 0.25]], "relaxed_in": "vdW-DF3-opt2", "starting_structure": "a measured one from the Crystallography Open Database", "before_relaxation": {"space_group": "Cmcm", "cell": {"a": 3.298, "b": 8.724, "c": 3.166}, "sites": [["Nb", "4c", 0, 0.146, 0.25], ["B", "4c", 0, 0.444, 0.25]]}}, "measured": ["Measured at an unlisted temperature: a = 3.298 Å, b = 8.724 Å and c = 3.166 Å (Acta Chemica Scandinavica, 1950; COD 1511254). The relaxed volume is 0.3% smaller. In the measured cell, the relaxed fractional coordinates put every atom within 0.03 Å of its measured place."], "notes_on_the_results": {"notes": ["Relaxed NbB: space group Cmcm, 4 atoms in the primitive cell, 11.35 Å³ per atom, 7.58 g/cm³", "Neighbours: Nb has 7 B (4 at 2.41, 2 at 2.43 and 1 at 2.58 Å) and 10 Nb at 2.92 to 3.29 Å. B has 2 B at 1.88 Å (114° apart) and 7 Nb (4 at 2.41, 2 at 2.43 and 1 at 2.58 Å).", "Formation energy: −0.806 eV per atom, from bcc Nb (space group Im-3m) and α-rhombohedral B (space group R-3m).", "Magnetism: no moments. No lower state came from starting with parallel spins.", "Band gap (vdW-DF3-opt2): none, so it is a metal. Its electrons could fill whole bands, but these overlap the next by at least 1.73 eV. The density of states at the Fermi level, averaged over about 0.1 eV, is 0.24 per eV per atom."]}, "run_times": {"this_calculation": ["VASP, vdW-DF3-opt2 single point, 3 runs (4 atoms, light settings): from 23 s (480 k-points) to 34 s (480 k-points, spin-polarised) on 16 vCPUs, summing to 82 s.", "The learned potential PET-OMat, finite-difference Hessian to precondition DFT's relaxation, 2 runs (4 atoms): 5 s each on 4 vCPUs (AMD EPYC).", "VASP, vdW-DF3-opt2 relaxation, 2 runs (4 atoms, 3 steps): 84 s (400 k-points) and 3.7 min (2,304 k-points) on 16 vCPUs.", "VASP, vdW-DF3-opt2 single point with band energies (4 atoms, 972 k-points, bands at 375 k-points): 52 s on 16 vCPUs (AMD EPYC).", "Together these used 2.0 vCPU-hours."]}}